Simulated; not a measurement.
{"formula": "SrTiF6·2H2O", "space_group": "P2_1/c", "property": "refractive index and optical absorption", "method": {"name": "r²SCAN by independent particles, moved to HSE06's gap, without excitons, local fields, phonons or spin–orbit coupling", "program": "dft", "known_error": "In our tests on 54 crystals with direct gaps over 1.2 eV, it missed the refractive index measured below the gap by 3% on average, while Abbe numbers were about a quarter too high, and absorption near the edge was often only half the measured."}, "notes": ["The onsets share the error of HSE06's gap. In our tests on 35 oxides of early transition metals to which it gave over 4 eV, HSE06's gap was always wider than the measured one, mostly an edge of absorption, by 1.0 eV on average.", "Coordinates of k are in the reciprocal axes of the conventional cell.", "The remaining notes are on the crystal's structure and ground state.", "In a wide-gap oxide of Ti, V, Nb, Ta, Mo or W, the gap in r²SCAN is typically 0 to 15% below the measured edge of absorption, by our tests."], "structure": {"cell": {"a": 5.995, "b": 9.722, "c": 11.748, "beta": 110.55}, "sites": [["Sr", "4e", 0.2247, 0.1821, 0.0496], ["Ti", "4e", 0.1368, 0.5361, 0.23], ["O", "4e", 0.2047, 0.5852, 0.5906], ["O", "4e", 0.4411, 0.7003, 0.0127], ["H", "4e", 0.226, 0.6018, 0.6753], ["H", "4e", 0.3115, 0.6493, 0.571], ["H", "4e", 0.3245, 0.6509, 0.9456], ["H", "4e", 0.4737, 0.642, 0.0832], ["F", "4e", 0.002, 0.6555, 0.3137], ["F", "4e", 0.0084, 0.6385, 0.0886], ["F", "4e", 0.1443, 0.5673, 0.8131], ["F", "4e", 0.2741, 0.0585, 0.8776], ["F", "4e", 0.2767, 0.0898, 0.6565], ["F", "4e", 0.4128, 0.6474, 0.2689]], "relaxed_in": "r²SCAN", "starting_structure": "a calculated one from the Materials Project"}, "values": {"refractive_index_at_long_wavelengths": 1.5, "electronic_permittivity": 2.26, "refractive_index_at_589_nm": 1.52, "refractive_index_at_589_nm_by_polarisation": {"perpendicular to the bc plane": 1.51, "along b": 1.51, "along c": 1.53}, "birefringence_at_long_wavelengths": 0.014, "birefringence_at_589_nm": 0.015, "abbe_number": 58, "onset_of_direct_absorption_at_1_per_μm_eV": 6.36, "onset_above_band_gap_eV": 0.01, "onset_of_direct_absorption_at_10_per_μm_eV": 7.48, "direct_absorption_at_589_nm_per_μm": 0, "efficiency_of_an_ideal_solar_cell_0.5_μm_thick_by_direct_absorption_percent": 0.0}, "ground_state": {"method": "r²SCAN", "program": "dft", "energy_above_hull_meV_per_atom": 0, "magnetic_order": "none"}, "notes_on_the_results": {"notes": ["Every transition is moved up by 1.56 eV, which makes the least direct gap 6.36 eV, as in HSE06. That is also its band gap, to within 0.02 eV.", "The transition across r²SCAN's least direct gap, at the zone-boundary point k = (0.5, 0, 0), is weak: its Kane energy 2|p|²/m is 0.05 eV, as a mean over polarisations. Several states lie at each end, and the Kane energy is summed over those at one end. The first transition at that point whose mean Kane energy is 1 eV or more lies 1.28 eV higher.", "The polarisations' onsets lie close together: their spread, from where one reaches 1 per μm to where all do, is 0.03 eV.", "Up to 13 eV, the mean ε₂, smoothed by 0.1 eV, has 5 peaks, of which the lowest in energy and the most prominent are 0.31 at 6.6 eV, 4.6 at 7.8 eV, 2.9 at 10.4 eV and 3.8 at 11.3 eV."]}, "run_times": {"this_property": ["HSE06 single point with band energies (56 atoms, 12 k-points, bands at 6 k-points): 38 s on 32 vCPUs (AMD EPYC).", "r²SCAN single point with independent-particle optics (56 atoms, 36 k-points, 347 bands, k·p interpolation between the k-points): 67 s on 16 vCPUs (AMD EPYC).", "r²SCAN single point with independent-particle optics (56 atoms, 36 k-points, 1 k-point for the optics, 136 empty bands): 35 s on 16 vCPUs (AMD EPYC).", "Together these used 47 vCPU-minutes."]}}